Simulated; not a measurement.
{"property": "core-level binding energies and their shifts (XPS)", "surface": "bare α-Al₂O₃(1-102)", "species": "The face's own top atoms, with nothing added.", "structure_from": "r²SCAN+rVV10 in our DFT code relaxed it.", "series": ["Core levels of bare Al₂O₃, changing its form and face", "Core levels of α-Al₂O₃(1-102), changing how the surface is ended"], "slab": "The slab was cut from the bulk crystal, with 3 layers of five planes, of which the lowest is held. Its back is bare and relaxed. Here its cell has 90 O and 60 Al in all, on 1.22 nm².", "definition": "A binding energy is the energy that takes one electron out of that atom's core shell, with the other electrons relaxed and the nuclei held, as in the main line of an X-ray photoelectron spectrum (XPS). It counts from the clean face's vacuum level, with the substrate's own lines held where they are on the clean face, as spectra are aligned in practice. A measured spectrum counts from the sample's Fermi level, and so lies several eV lower, so it's the distances between the lines here, the substrate's included, that compare with one. A shift is this line less the other, so that a positive one is a higher binding energy. Its initial-state part is the change in the depth of the shell's Kohn–Sham level without a hole, and its final-state part is the rest, which is negative where the hole is better screened. Satellites, multiplets and vibrations are left out.", "method": "Plane-wave PAW DFT in VASP 6.6.1, in r²SCAN, HSE06 and PBEsol, all on that one structure, with a cutoff of 450 eV, real-space projectors, Gaussian smearing of 0.05 eV, the Γ point, and the Coulomb kernel cut off across the vacuum. The PAW files are O and Al_GW. Each energy is the difference of two self-consistent total energies, with and without the hole (ΔSCF). The hole is spherical and has no spin, and the rest of the core is frozen. The runs have no spin. The electron leaves the slab. Our own classical correction turns the thin slab, with a hole in every cell, into a thick solid with one hole. It treats the hole as a charge in a layered dielectric (after Komsa and Pasquarello, Phys. Rev. Lett. 110, 095505, 2013), whose permittivity is the slab's own answer to a field in r²SCAN. With a hole the bands' fillings are held, with few or no empty bands, so VASP's warnings of too few bands and of their order are expected. The energy is minimised until a step gains under 3 meV, or for at most 16 steps (twice, if those still gain over 30), in PBEsol from the ground state's orbitals, and then in each other functional from the last one's. That aims at the state which grows out of the ground state, though where the hole pulls an empty level down, electrons can drift into it. Charges are Bader's, from critic2, and count the hole's own. They're only a rough guide to a shift, since a hole makes its atom's basin swell, and the border between two atoms of one element moves easily. A bond here is a distance within about 0.4 Å of the sum of two covalent radii.", "scale": "The calculation gives only differences, so each functional is made to match one measured line of each element, which no shift depends on: O 1s at 539.9 eV in H2O gas (as given by Ozaki et al., 2016); Al 2p3/2 at 72.7 eV from the Fermi level in aluminium (as given by Preobrajenski et al., 2021), with HSE06 made to match r²SCAN on AlCl3 gas instead. ", "known_errors": "Our lab check was on OH, water and small molecules on oxides, half of them on TiO₂. r²SCAN missed 14 measured shifts between two lines of one element in one sample by 0.30 eV on average, or 11% of their mean size (HSE06 by 0.31 eV and PBEsol by 0.29 eV), and by 1.1 at most, and had the right sign in 14 of the 14 of 0.2 eV or more. It missed 4 distances between lines of unlike elements by 0.34 eV on average, or 0.16% (HSE06 by 0.26 eV and PBEsol by 0.53 eV), and by 0.5 at most. That met our own marks. The scale of Al is set in a metallic crystal, and carries over to other materials less well. On such scales r²SCAN's binding energies of gases were off from measurements by -0.1 to +0.1 eV for Sn, -1.2 to -0.3 eV for Ti, -1.1 to -0.3 eV for Cr, +0.3 to +0.4 eV for Fe and +0.2 to +0.9 eV for Co (at most 0.3%), and no other element was tested. A distance between such a line and another element's has that error too, and shifts between like compounds should be surer. On the molecules by which we chose the PAW files, r²SCAN's shifts differed on average from those of all-electron PySCF, whose whole core relaxes, by 0.03 eV for O (2%; 8 molecules; 0.05 eV in the final-state part alone) and 0.15 eV for Al (6%; 6 molecules; 0.09 eV in the final-state part alone). In tests on a few insulators and semiconductors, a line moved by 0.03 eV on average and 0.16 at most with the holes twice as far apart, at the same coverage (21 holes, in PBEsol); by 0.03 eV on average and 0.10 at most with a thicker slab (9 holes, in PBEsol); by 0.01 eV on average and 0.08 at most with a finer k-mesh (15 holes, in PBEsol); by 0.03 eV on average and 0.13 at most with a cutoff of 600 eV and exact projectors (9 holes, in r²SCAN). Between our thin slabs of one compound, the distance of the substrate's own lines from each other varies by up to about 0.4 eV (0.7 in SrTiO₃). A line also depends on its structure: bonds 0.02 Å shorter moved one molecule's Hf 4f by 0.22 eV.", "substrate": {"about": "Its own lines are of a hole on one atom near the clean slab's middle, which is only 4 Å under its outermost atoms, moved by their initial-state shifts to the mean of that element's atoms there.", "binding_energy_eV": {"Al 2p3/2": {"r²SCAN": 79.17, "HSE06": 79.05, "PBEsol": 78.95}, "O 1s": {"r²SCAN": 536.02, "HSE06": 535.91, "PBEsol": 536.13}}, "standard_deviation_of_those_atoms'_levels_in_r²SCAN_eV": {"Al": 0.0, "O": 0.06}, "electronic_permittivity_in_the_slab's_middle_in_r²SCAN": 3.1}, "lines": [{"line": "O 1s", "atom": "O1", "which_is": "O bonded to 3 Al", "atoms_like_it_with_itself": 10, "bond_lengths_ang": {"Al": [1.77, 1.83, 1.93]}, "height_over_the_clean_face's_outermost_heavy_atom_ang": 0.0, "binding_energy_eV": {"r²SCAN": 535.25, "HSE06": 535.18, "PBEsol": 535.41}, "shifts": [{"from": "the substrate's own line", "eV": {"r²SCAN": -0.76, "HSE06": -0.72, "PBEsol": -0.72}, "initial-state_part_in_r²SCAN_eV": -1.0, "final-state_part_in_r²SCAN_eV": 0.24}], "in_r²SCAN": {"bader_charge_without_and_with_the_hole_e": [-1.64, -0.92], "correction_for_the_hole's_images_already_included_eV": 2.57}}, {"line": "Al 2p3/2", "atom": "Al2", "which_is": "Al bonded to 5 O", "atoms_like_it_with_itself": 10, "bond_lengths_ang": {"O": [1.77, 1.83, 1.87, 1.89, 1.99]}, "height_over_the_clean_face's_outermost_heavy_atom_ang": -0.4, "binding_energy_eV": {"r²SCAN": 79.54, "HSE06": 79.47, "PBEsol": 79.35}, "shifts": [{"from": "the substrate's own line", "eV": {"r²SCAN": 0.37, "HSE06": 0.42, "PBEsol": 0.4}, "initial-state_part_in_r²SCAN_eV": 0.13, "final-state_part_in_r²SCAN_eV": 0.24}], "in_r²SCAN": {"bader_charge_without_and_with_the_hole_e": [2.49, 2.9], "correction_for_the_hole's_images_already_included_eV": 2.53}}, {"line": "O 1s", "atom": "O3", "which_is": "O bonded to 4 Al", "atoms_like_it_with_itself": 10, "bond_lengths_ang": {"Al": [1.87, 1.89, 1.97, 1.99]}, "height_over_the_clean_face's_outermost_heavy_atom_ang": -0.9, "binding_energy_eV": {"r²SCAN": 536.36, "HSE06": 536.27, "PBEsol": 536.48}, "shifts": [{"from": "the substrate's own line", "eV": {"r²SCAN": 0.35, "HSE06": 0.37, "PBEsol": 0.35}, "initial-state_part_in_r²SCAN_eV": 0.27, "final-state_part_in_r²SCAN_eV": 0.08}], "in_r²SCAN": {"bader_charge_without_and_with_the_hole_e": [-1.68, -0.97], "correction_for_the_hole's_images_already_included_eV": 2.5}}, {"line": "Al 2p3/2", "atom": "Al4", "which_is": "Al bonded to 6 O", "atoms_like_it_with_itself": 10, "bond_lengths_ang": {"O": [1.87, 1.87, 1.87, 1.93, 1.97, 2.02]}, "height_over_the_clean_face's_outermost_heavy_atom_ang": -1.7, "binding_energy_eV": {"r²SCAN": 79.37, "HSE06": 79.26, "PBEsol": 79.15}, "shifts": [{"from": "the substrate's own line", "eV": {"r²SCAN": 0.2, "HSE06": 0.21, "PBEsol": 0.2}, "initial-state_part_in_r²SCAN_eV": 0.11, "final-state_part_in_r²SCAN_eV": 0.09}], "in_r²SCAN": {"bader_charge_without_and_with_the_hole_e": [2.51, 2.94], "correction_for_the_hole's_images_already_included_eV": 2.46}}, {"line": "O 1s", "atom": "O5", "which_is": "O bonded to 4 Al", "atoms_like_it_with_itself": 10, "bond_lengths_ang": {"Al": [1.82, 1.87, 1.87, 2.02]}, "height_over_the_clean_face's_outermost_heavy_atom_ang": -2.1, "binding_energy_eV": {"r²SCAN": 536.14, "HSE06": 536.04, "PBEsol": 536.25}, "shifts": [{"from": "the substrate's own line", "eV": {"r²SCAN": 0.12, "HSE06": 0.13, "PBEsol": 0.12}, "initial-state_part_in_r²SCAN_eV": -0.05, "final-state_part_in_r²SCAN_eV": 0.17}], "in_r²SCAN": {"bader_charge_without_and_with_the_hole_e": [-1.68, -0.97], "correction_for_the_hole's_images_already_included_eV": 2.44}}], "agreement_of_the_functionals": {"shifts_whose_sign_they_agree_on": 5, "shifts_whose_sign_they_disagree_on": 0, "their_mean_span": "0.03 eV, or 8% of the shifts' mean size"}, "structure": {"about": "In Å, with z along the outward normal. The atoms with lines are numbered, and the slab's nearest atoms follow.", "cell_ang": [[10.798, 0.0, 0.0], [0.674, 11.272, 0.0], [0.0, 0.0, 19.0]], "atoms": ["O1 0.00 0.00 0.00", "Al2 -7.70 -5.59 -0.40", "O3 -3.63 -0.29 -0.92", "Al4 -3.75 1.41 -1.69", "O5 -5.98 -1.14 -2.13", "Al -1.72 -0.09 -0.40", "O -8.57 -4.11 0.00", "Al -5.31 -1.44 -3.80", "Al 1.35 1.17 -0.40", "O -9.04 -6.76 0.00", "O -3.07 1.14 -3.41", "O -8.41 -5.65 -2.13", "O -5.56 1.55 -2.13", "Al -7.09 0.30 -1.69", "Al -5.27 -1.09 -0.40", "O -6.06 -4.80 -0.92", "Al 0.43 -0.84 -1.69", "O -4.19 2.25 0.00", "Al -2.90 -1.95 -1.69", "O -1.96 1.72 -0.92", "O -6.82 -7.30 -0.92", "O -3.55 3.37 -2.13", "Al -6.18 -3.10 -1.69", "O -8.57 -0.54 -0.92", "O -1.96 -1.85 0.00", "O 0.64 1.12 -2.13", "O -6.61 -2.25 0.00", "Al -8.61 -7.61 -1.69", "Al -2.84 3.42 -0.40"]}, "run_times": ["the ground state of a slab in VASP, in PBEsol and then r²SCAN and then HSE06, with its answer to a field (150 atoms): 1,147 s on 16 vCPUs (AMD EPYC).", "a core hole of a slab in VASP, in PBEsol and then r²SCAN and then HSE06, 7 runs (150 atoms): 580 to 934 s each on 16 vCPUs (AMD EPYC, Intel Xeon)."]}